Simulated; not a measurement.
{"formula": "YRu2P2", "space_group": "I4/mmm", "property": "plasma frequency and Fermi velocity", "method": {"name": "r²SCAN", "program": "The DFT code and BoltzTraP2 26.3.1", "known_error": "In our tests on 28 metals, its plasma frequencies missed the measured ones by 13% in the median and were mostly too high, most of all in the magnets Fe and FeSn, at 1.7 and 2.6 times the measured."}, "notes": ["BoltzTraP2 interpolated the bands from 264 irreducible k-points. The sums over the Fermi surface are at 300 K, without spin–orbit coupling. The plasma frequency is Drude's, unscreened. All electrons are taken to have one mean free path λ, which isn't calculated. Correlations that make electrons heavier are left out."], "structure": {"cell": {"a": 4.029, "c": 9.579}, "sites": [["Y", "2a", 0, 0, 0], ["Ru", "4d", 0, 0.5, 0.25], ["P", "4e", 0, 0, 0.3739]], "relaxed_in": "r²SCAN", "starting_structure": "a calculated one from the Materials Project"}, "values": {"plasma_frequency_eV": 4.31, "rms_fermi_velocity_1e5_m_per_s": 5.35, "resistivity_times_mean_free_path_1e-16_ohm_m2": 15.9, "lowest_plasma_frequency_eV": 3.69, "highest_plasma_frequency_eV": 5.34, "resistivity_times_mean_free_path_along_best_axis_1e-16_ohm_m2": 11.2, "resistivity_times_mean_free_path_along_worst_axis_1e-16_ohm_m2": 20.1}, "ground_state": {"method": "r²SCAN", "program": "dft", "energy_above_hull_meV_per_atom": 0, "magnetic_order": "none"}, "notes_on_the_results": {"notes": ["The plasma frequency is 3.69 eV in the ab plane and 5.34 along c, with a root mean square of 4.31.", "The resistivity times λ is 20.1 × 10⁻¹⁶ Ω m² in the ab plane and 11.2 along c, with a harmonic mean of 15.9."]}, "run_times": {"this_property": ["r²SCAN single point with band energies, 3 runs (5 atoms, 576 k-points): from 8 s (bands at 100 k-points) to 13 s (bands at 264 k-points) on 4 vCPUs, summing to 30 s.", "BoltzTraP2, band interpolation and Boltzmann transport, 2 runs (5 atoms, 4 bands): 6 s (264 irreducible k-points) and 8 s (100 irreducible k-points) on 4 vCPUs (Intel Xeon).", "Together these used 2.9 vCPU-minutes."]}}